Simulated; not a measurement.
{"formula": "SrZrSe3", "space_group": "Pnma", "property": "electronic permittivity and Born charges", "method": {"name": "HSE06 perturbation theory, with the ions held, on the structure from r²SCAN+rVV10", "program": "dft", "known_error": "In our tests of HSE06 on 19 crystals without moments, the electronic permittivity was typically 2% from the measured one, and at worst 35% too low."}, "notes": ["The structure's stability wasn't tested in HSE06."], "caution": "Some of these results are doubtful; see the notes after them.", "structure": {"cell": {"a": 8.955, "b": 3.968, "c": 14.495}, "sites": [["Sr", "4c", 0.0619, 0.25, 0.1782], ["Zr", "4c", 0.3293, 0.25, 0.9429], ["Se", "4c", 0.2082, 0.25, 0.7813], ["Se", "4c", 0.3398, 0.25, 0.5139], ["Se", "4c", 0.4815, 0.25, 0.108]], "relaxed_in": "r²SCAN+rVV10", "starting_structure": "a calculated one from the Materials Project"}, "values": {"electronic_permittivity": null, "refractive_index": null, "principal_refractive_indices": null, "birefringence": null, "reflectance_below_the_gap": null, "electronic_polarisability_Å3_per_formula_unit": null, "electronic_permittivity_tensor": null, "born_charges_e": null}, "ground_state": {"method": "r²SCAN+rVV10", "program": "dft", "energy_above_hull_meV_per_atom": 0, "magnetic_order": "none"}, "notes_on_the_results": {"notes": ["The numbers that follow are only as calculated, and are too unsure to count as results. The response to a field didn't converge with the k-points of our usual mesh, and no finer one was run.", "Electronic permittivity ε∞, with the ions held: 7.08 along a, 8.48 along b and 7.09 along c, with a mean of 7.55. Well below the gap and above the vibrations, the mean gives a refractive index of 2.748, and the birefringence is 0.252.", "Born charges in e, as means over directions: Sr +2.76 (principal values +2.21, +2.91 and +3.16), Zr +5.17 (principal values +3.23, +5.07 and +7.19), Se1 −2.47 (principal values −3.50, −2.10 and −1.82), Se2 −2.78 (principal values −4.21, −2.80 and −1.34), Se3 −2.67 (principal values −3.37, −2.80 and −1.83).", "Where the gap without exact exchange is narrow or closed, as it is here, HSE06's electronic permittivity can be far off.", "The remaining notes are on the crystal's structure and ground state.", "In r²SCAN+rVV10, a gap as narrow as this crystal's is often half the real one, or less."]}, "run_times": {"this_property": ["HSE06 single point (20 atoms, 16 k-points): 45 s on 16 vCPUs (AMD EPYC).", "HSE06 DFPT permittivity and Born charges with their ground state (20 atoms, 16 k-points): 25 min on 32 vCPUs (AMD EPYC).", "Together these used 13 vCPU-hours."]}}